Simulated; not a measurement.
{"formula": "Fe3O4", "space_group": "Fd-3m", "property": "the elastic constants, and the bulk, shear and Young's moduli", "method": {"name": "small strains, starting from the crystal as relaxed in rVV10", "program": "VASP 6.6.1", "run_in": "rVV10", "as_run": ["VASP strained the relaxed crystal, in rVV10."], "in_general": "The cell is strained slightly along each independent direction, its atoms are relaxed, and the elastic constants are read from the stresses, in the ground state's own method and magnetic order. The moduli are Hill's means for a dense polycrystal at 0 K. They say how a perfect crystal gives at first, and nothing of when it yields or breaks. Our DFT code, VASP or ABINIT gives the forces and stresses, and our own scripts fit the constants to them. Outside our DFT code they also relax the atoms, and they correct VASP's stress for its cutoff.", "caveats": ["The ground state's runs didn't search the filling of the open d or f shell, so a state of lower energy, perhaps with a gap, may have been missed."]}, "notes": ["VASP strained the relaxed crystal, in rVV10."], "values": {"bulk_modulus_in_GPa": 170, "shear_modulus_in_GPa": 53, "Young's_modulus_in_GPa": 144}, "structure": {"origin_choice": 2, "cell": {"a": 8.415}, "sites": [["Fe", "8a", 0.125, 0.125, 0.125], ["Fe", "16d", 0.5, 0.5, 0.5], ["O", "32e", 0.2545, 0.2545, 0.2545]], "relaxed_in": "rVV10", "starting_structure": "a measured one from the Crystallography Open Database"}, "notes_on_the_results": {"notes": ["Elastic constants in GPa (atoms relaxed under strains of about 2%): C₁₁ = 231, C₁₂ = 140, C₄₄ = 59.0.", "A polycrystal, by Hill's mean: bulk modulus 170 GPa, shear modulus 53.2 GPa, Young's modulus 144 GPa, Poisson's ratio 0.36."]}, "run_times": {"this_calculation": ["The learned potential PET-OMat, finite-difference Hessian to precondition DFT's relaxation, 3 runs (14 atoms): 7 to 8 s each on 4 vCPUs (Intel Xeon), summing to 23 s.", "VASP, rVV10 relaxation in a fixed cell for the elastic constants, 3 runs (14 atoms, 10×10×10 k-mesh, spin-polarised): from 13 min (3 steps) to 76 min (6 steps) on 16 vCPUs (AMD EPYC), summing to 2.5 h.", "Together these used 40 vCPU-hours."]}}